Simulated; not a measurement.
{"material": "amorphous Ta₀.₈Tb₀.₂O₂.₃ on 4H-SiC", "family": "amorphous insulators on GaN and silicon carbide", "design": {"channel": "4H-SiC", "host": "Ta", "guest": "Tb", "share": 0.2, "nitrogen": 0}, "what": "band alignment of amorphous Ta₀.₈Tb₀.₂O₂.₃ on 4H-SiC(0001)", "method": "The line-up is the mean of 10 stacks in r²SCAN, and the insulator's edges are the median of 6 vibrating cells in dielectric-dependent PBE0. All were quenched with the learned potential PET-MAD. The channel's edges are HSE06's, with spin–orbit coupling. The code is our DFT code, but for the channel's lattice and spin–orbit shift and the permittivity, which are VASP's. The interfaces are abrupt, with no interlayer. A stack has a gap if r²SCAN gives it over 0.3 eV at its one k-point. The others are averaged in, and the barriers are unsound if they are the majority. The optical permittivity is from r²SCAN in VASP.", "check_against_measurements": {"summary": "Barriers for holes were compared with 18 photoemission values from three groups, mostly of simple oxides on GaN. A change of insulator within one group's values was 0.63 eV off, against 1.03 eV for predicting no change, but among the metal oxides alone it was hardly better than predicting no change. Barriers for electrons failed the same check (1.6 eV off, no better than no change), and oxynitrides, the interface's own dipole and the other properties are unchecked.", "properties": {"barrier for holes": {"bar": "missed, with an error in a change of 0.63 eV, where 0.5 was allowed and predicting no change gives 1.03", "least_change_taken_as_resolved": "0.65 eV"}}, "failed": {"barrier for electrons": "an error in a change of 1.63 eV, against a bar of 0.50 and 1.60 for predicting no change"}}, "known_limit": "Against 12 measured cases on GaN and SiC, ten of this method's conduction edges were within about 0.8 eV, as often high as low. MgO's was about 3 eV too low, and that of an oxide of Al and Ti 1.5 eV too high. So a change in the barrier for electrons between insulators was no better than predicting none. Where our DFT code holds a lanthanide's 4f shell in the core, it uses pslibrary's PAW files with an added f projector. That projector was set by agreement with VASP, so a repeat in VASP isn't wholly independent.", "caveats": ["The learned potential treated Tb as Y. DFT has Tb with its 4f shell in the core, so the edges leave out any 4f levels.", "By our own rule, a cell is partly crystallised if its cations' strongest Bragg peak is over half a perfect crystal's. Glassy ones have 0.15 to 0.4 of it, and some lie between.", "The hybrid's gaps of these glasses can miss those of real films by about 2 eV either way. Silica's is 9.9 eV against a measured 8.9 (Afanas'ev and Stesmans, 2000), and MgO's barriers on GaN are 2.3 eV for holes and 0.1 for electrons, against a measured 1.2 and 2.8 (Supardan and colleagues, 2019)."], "percent_of_stacks_with_a_gap": 100.0, "channel_gap_ev": 3.137, "values": {"electron_barrier_ev": 0.375, "hole_barrier_ev": 2.298, "insulator_gap_ev": 5.81, "density_g_cm3": 7.186, "optical_permittivity": 3.852}, "standard_errors_of_sampling": {"electron_barrier_ev": 0.12, "hole_barrier_ev": 0.121, "insulator_gap_ev": 0.056, "density_g_cm3": 0.13, "optical_permittivity": 0.063}, "partly_crystallised_but_counted_with_the_rest": {"stacks": "0 of 10", "cells_of_the_glass": "0 of 6"}, "definitions": "The barrier for holes is the channel's valence edge less the insulator's, and that for electrons is the insulator's conduction edge less the channel's. By our own rule, the glass's valence edge passes over one filled level for every 20 anions, which in oxides usually puts it 0.2 to 0.7 eV under the highest, and with nitrogen can put it further. Its conduction edge passes over up to as many empty levels that are spread over fewer than ten atoms.", "run_times": ["r²SCAN and HSE06 on the channel's crystal in our DFT code (8 atoms): 8 s on 16 vCPUs (Intel Xeon).", "melt, quench and vibrations of the glass with PET-MAD, 6 runs (99 atoms): 1,181 to 1,871 s each on 4 vCPUs (AMD EPYC, Intel Xeon).", "r²SCAN relaxation of the glass in our DFT code, 6 runs (99 atoms): 230 to 489 s each on 16 vCPUs (AMD EPYC, Intel Xeon).", "levels of the glass in our DFT code, once with HSE06 and twice with dielectric-dependent PBE0, 6 runs (99 atoms): 215 to 563 s each on 16 vCPUs (AMD EPYC, Intel Xeon).", "melt and quench of the insulator on the channel with PET-MAD, 10 runs (279 atoms): 994 to 2,806 s each on 16 vCPUs (AMD EPYC).", "r²SCAN relaxation of the stack in our DFT code, 10 runs (375 atoms): 221 to 491 s each on 16 vCPUs (AMD EPYC, Intel Xeon)."]}